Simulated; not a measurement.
{"formula": "Cu3Sn", "space_group": "P6_3/mmc", "property": "electron–phonon coupling and superconductivity", "method": {"name": "Harmonic phonons and their coupling to the electrons by linear response in r²SCAN, without spin–orbit coupling, and then the isotropic Eliashberg equations, with an assumed μ* of 0.13, the conventional value (arXiv:cond-mat/9604124), which we take at the phonons' root mean square energy", "program": "dft", "known_error": "In our tests on 39 superconductors it gave 0.3 to 5.5 times the measured transition temperature, and typically 1.3 times, on 20 its λ was typically 1.5 times the value inferred from experiment, and a few metals that hardly superconduct, or don't, got transitions of up to 12 K."}, "notes": ["The mesh of phonons stands for a supercell 11 Å wide. The electrons' smearing of 0.4 eV, with which the phonons were calculated, can hide a weak charge-density wave.", "A transition temperature of zero means that none was found down to 0.1 K.", "The remaining notes are on the crystal's structure and ground state.", "r²SCAN puts grey tin, the reference for Sn, about 0.1 eV per atom too far below white tin, the metal (against the real difference in Mehl et al., arXiv:2010.07168). So a metal's formation energy can be about 0.1 eV too high for each Sn atom, as our fit to measured intermetallics also finds, with a wide scatter. That changes its energy above the hull only where elemental Sn is a competing phase."], "structure": {"cell": {"a": 5.512, "c": 4.27}, "sites": [["Cu", "6h", 0.8446, 0.6892, 0.25], ["Sn", "2c", "1/3", "2/3", 0.25]], "relaxed_in": "r²SCAN", "starting_structure": "a calculated one from the Materials Project"}, "values": {"electron_phonon_coupling_lambda": 0.31, "lambda_by_the_element_that_moves": {"Cu": 0.22, "Sn": 0.09}, "three_lowest_branches_share_of_lambda_percent": 36, "most_strongly_coupled_share_of_the_zone_that_gives_half_of_lambda_percent": 42, "superconducting_temperature_K": 0.0, "superconducting_temperature_at_other_mu_star_K": {"0.10": 0, "0.16": 0}, "superconducting_temperature_anisotropic_K": 0.0, "sommerfeld_coefficient_with_phonon_enhancement_mJ_per_K2_per_mol_of_formula_units": 3.1, "states_of_both_spins_at_fermi_level_per_eV_per_atom": 0.25, "plasma_energy_eV": 7.4, "root_mean_square_fermi_speed_1e6_m_per_s": 1.08, "coupling_weighted_logarithmic_mean_phonon_energy_meV": 11, "coupling_weighted_root_mean_square_phonon_energy_meV": 14, "lambda_times_mean_square_phonon_energy_meV2": 60, "phonon_energy_below_which_half_of_lambda_lies_meV": 12, "highest_phonon_energy_meV": 28}, "measured": ["Measured on Cu3Sn (phase not stated): superconducting temperature 1.31 K."], "ground_state": {"method": "r²SCAN", "program": "dft", "energy_above_hull_meV_per_atom": 26, "magnetic_order": "none"}, "notes_on_the_results": {"notes": ["With an eighth of the points on the mesh for the Fermi surface, λ comes out 4% lower. The full mesh's density of states is within 3% of the converged one. The phonons' own mesh wasn't refined. The phonons were calculated directly at only some of the wavevectors that would double the primitive cell, so an instability there could be missed. They are only interpolated at q = (0, 0, 0.5) and q = (0.5, 0, 0.5) in the reciprocal axes of the cell that is given."]}, "run_times": {"this_property": ["r²SCAN single point, 2 runs (8 atoms): 6 s (96 k-points) and 10 s (972 k-points) on 4 vCPUs (AMD EPYC).", "r²SCAN relaxation (8 atoms, 441 k-points, 4 steps): 9 s on 4 vCPUs (AMD EPYC).", "r²SCAN DFPT electron–phonon coupling with its ground state, Boltzmann resistivity and Eliashberg equations (8 atoms, 324 k-points, 12-point q-mesh, 6,144-point fine k- and q-mesh): 35 min on 60 vCPUs (Intel Xeon).", "Together these used 35 vCPU-hours."]}}